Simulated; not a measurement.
{"formula": "Ba4SrO5", "space_group": "I4/m", "property": "effective masses", "method": {"name": "r²SCAN without spin–orbit coupling or phonons, as the bare bands' conductivity masses, averaged over each edge's carriers at 300 K", "program": "The DFT code and BoltzTraP2 26.3.1", "known_error": "In our tests against HSE06 with spin–orbit coupling, r²SCAN's mean masses were 8% off for the electrons of 12 semiconductors and 13% off for the holes of nine, which were mostly too light."}, "notes": ["A carrier's mass is the harmonic mean over directions.", "The distance to the next band is the least at one k-point, among the states within 0.1 eV of the edge.", "Coordinates of k are in the reciprocal axes of the conventional cell.", "The remaining notes are on the crystal's structure and ground state.", "The gap in r²SCAN is typically 20 to 30% too narrow, by our tests."], "values": {"electron_mass_mₑ": 0.53, "electron_masses_by_direction_mₑ": {"in the ab plane": 0.51, "along c": 0.57}, "electron_density_of_states_mass_mₑ": 1.1, "effective_density_of_conduction_states_at_300_K_per_cm3": 2.9e+19, "conduction_bottom_at": "zone-boundary point k = (1, 0, 0)", "distance_to_the_next_conduction_band_eV": 0.61, "hole_mass_mₑ": 1.0, "hole_masses_by_direction_mₑ": {"in the ab plane": 6.4, "along c": 0.39}, "hole_density_of_states_mass_mₑ": 2.4, "effective_density_of_valence_states_at_300_K_per_cm3": 9.5e+19, "valence_top_at": "zone-boundary point k = (1, 0, 0)", "distance_to_the_next_valence_band_eV": 0.06}, "structure": {"cell": {"a": 8.649, "c": 5.473}, "sites": [["Ba", "8h", 0.2024, 0.3984, 0], ["Sr", "2a", 0, 0, 0], ["O", "2b", 0, 0, 0.5], ["O", "8h", 0.0953, 0.7137, 0]], "relaxed_in": "r²SCAN", "starting_structure": "a calculated one from the Alexandria database"}, "ground_state": {"method": "r²SCAN", "program": "dft", "energy_above_hull_meV_per_atom": 15, "magnetic_order": "none"}, "run_times": {"this_property": ["r²SCAN single point with band energies (10 atoms, 45 k-points, bands at 42 k-points): 5 s on 4 vCPUs (AMD EPYC).", "r²SCAN single point with band energies, 5 runs (10 atoms, 45 k-points): from 4 s (bands at 115 k-points) to 20 s (bands at 253 k-points) on 16 vCPUs, summing to 54 s.", "BoltzTraP2, band interpolation and Boltzmann transport (10 atoms, 8 bands, 609 irreducible k-points): 22 s on 4 vCPUs (AMD EPYC).", "Together these used 16 vCPU-minutes."]}}